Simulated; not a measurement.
{"material": "amorphous SiO₂/largely crystalline HfO₂ with an oxide layer of 50% U and 50% Zr", "family": "dipole layers between amorphous silica and largely crystalline hafnia", "design": {"dopant": "U", "codopant": "Zr", "share": 50}, "added_cations_1e14_per_cm2": {"U": 3.63, "Zr": 3.63}, "method": "Learned potentials made this structure. NEP89 quenched the two films, and PET-MAD relaxed them, and then, with every mass set to 25 u, melted the middle of the stack at 5000 K, held it at 3200 K for 4.5 ps, cooled it to 1400 K in 9 ps and then to 100 K, and relaxed it. r²SCAN at 500 eV (PAW, Γ point, dipole correction) then relaxed it for up to 12 steps, towards 0.12 eV/Å. Atoms tagged 0 stayed where the potentials put them, and those tagged 2 moved as one body. The undoped stacks' and crystalline oxides' values were calculated beforehand in the DFT code, with the same PAW files. A threshold shift is the vacuum step of a blank, which is the same stack with a layer of HfO₂, less this stack's.", "check_against_measurements": "This method missed its check: for six elements, differences between mean shifts were 0.32 V off, where 0.25 was allowed and predicting no change gives 0.44. That supports a large change's direction, and not its size. The other quantities are unchecked. No measured shift was compared for U. No measured shift was compared for Zr.", "limits": "There is no silicon channel, gate metal or fixed charge, and the layer was put at the interface by hand. The potentials have no explicit long-range electrostatics. PET-MAD's energies favour large dipoles more than r²SCAN's do, so it probably exaggerates differences between layers. The slab's free faces can set its gap. The melt's height is fixed by an assumed volume for each oxide, which the added thickness mostly repeats.", "note": "This is one small glass. Its step scatters from glass to glass by 0.6 to 1.2 V, depending on the layer, so only the mean of many is a prediction. A state's shares are as the DFT code divides it among the atoms, and another division would give other shares.", "zero_of_the_shifts": "The blank only adds HfO₂ to HfO₂, which should shift nothing, yet its vacuum step lies 0.26 ± 0.05 V from that of the stack with no layer, for an unknown cause. So the zero of these shifts is unsure by about that much, and those from the blank were mostly more negative than the measured ones. This layer's mean shift is negative from the blank and positive from the stack with no layer, so the calculation doesn't show which way it moves a threshold.", "threshold_shift_of_all_cells_V": {"mean": -0.184, "standard_error": 0.067, "cells": 123, "mean_from_the_stack_with_no_layer": 0.084}, "r2SCAN": {"vacuum_step_hafnia_less_silica_eV": -1.571, "slab_gap_eV": 1.502, "highest_filled_state_shares": {"O": 0.93, "Si": 0.0, "Hf": 0.03, "Zr": 0.01, "U": 0.03}, "lowest_empty_state_shares": {"O": 0.09, "Si": 0.0, "Hf": 0.0, "Zr": 0.0, "U": 0.9}, "threshold_shift_V": -0.258, "largest_force_left_eV_per_angstrom": 0.281, "dopants": {"U": {"effective_coordination_number": 5.18, "oxygen_bond_angstrom": 2.064, "share_of_its_oxygens_on_Si": 0.35, "share_of_its_oxygens_on_Hf": 0.57}, "Zr": {"effective_coordination_number": 5.39, "oxygen_bond_angstrom": 2.093, "share_of_its_oxygens_on_Si": 0.2, "share_of_its_oxygens_on_Hf": 0.7}}, "Si_O_Si_bridges": 41, "oxygens_on_one_Si": 14, "O_O_bonds": 0}, "structure_from_the_learned_potentials": {"cell_angstrom": [10.5, 10.5, 30.0], "elements": "O O Si O O Si O O O O Si Si O Si O O Si Si Si O Si O O O Si Si O O O O Si Si O O O O Si O O O O O Si O Si Si O Si O O O O Si O O O O O O O O Si O Si Si Si O O Si O O O O O Hf O O O O O O Hf Hf Hf Hf O Hf Hf O O O O O O O Hf O Hf O O O O O O Hf O Hf Hf O O Hf O Hf O O O O O Hf Hf Hf O O Hf O O O Hf O O O Hf Hf O O Hf O O O O Hf Hf O O O O O O O O O O O Zr O Zr O O O O U O U O O O O O Zr U Zr U", "tags": "1001110011011110011100101001010001101000000101000011000101100111111101012112212121111221111122222121122112221122212211111111222211122122121122221111111111111111111111111111", "positions_angstrom": [[8.874, 3.451, 9.779], [4.109, 6.675, 7.542], [1.584, 4.051, 8.065], [6.683, 10.486, 12.275], [6.558, 3.761, 10.913], [2.592, 3.472, 10.681], [2.352, 7.379, 5.788], [8.678, 5.124, 7.682], [2.576, 1.911, 10.154], [4.098, 3.924, 10.321], [1.629, 8.667, 6.509], [8.142, 3.665, 11.199], [1.579, 9.274, 13.105], [2.136, 8.676, 9.702], [5.539, 2.181, 13.147], [1.655, 8.47, 8.135], [7.398, 9.168, 8.598], [4.28, 7.403, 11.499], [6.845, 9.055, 11.534], [9.402, 7.696, 14.784], [3.836, 0.393, 6.367], [2.869, 3.189, 7.597], [5.111, 6.007, 11.385], [0.127, 3.354, 7.901], [1.125, 3.87, 13.531], [7.943, 5.652, 6.318], [7.91, 9.407, 5.498], [0.808, 9.122, 10.496], [6.96, 10.434, 7.678], [2.978, 7.468, 10.483], [5.672, 6.67, 7.961], [6.789, 10.482, 6.057], [5.194, 10.15, 5.817], [3.16, 9.879, 9.891], [7.635, 9.228, 16.572], [5.534, 3.272, 6.723], [0.362, 9.246, 12.052], [0.074, 8.82, 6.021], [6.182, 8.06, 8.657], [6.534, 6.389, 6.63], [7.602, 4.289, 5.446], [2.514, 9.981, 6.115], [3.943, 3.288, 6.367], [3.916, 7.463, 13.105], [9.007, 8.393, 6.224], [6.149, 9.577, 15.972], [3.984, 0.674, 7.972], [2.973, 6.073, 6.536], [8.116, 2.613, 7.348], [3.692, 1.853, 5.613], [1.898, 3.986, 14.951], [1.65, 4.311, 9.667], [9.042, 3.619, 8.196], [3.614, 4.779, 5.713], [7.008, 1.477, 5.412], [2.144, 3.817, 12.204], [8.846, 6.849, 5.671], [8.482, 5.138, 11.825], [9.96, 2.446, 16.785], [8.65, 8.45, 7.822], [5.913, 5.393, 8.93], [3.706, 0.845, 9.608], [4.554, 4.131, 19.814], [9.613, 1.506, 13.013], [5.318, 0.887, 12.193], [5.436, 4.783, 10.378], [10.128, 9.951, 16.712], [4.098, 0.029, 12.837], [7.038, 2.917, 6.182], [7.69, 9.406, 10.161], [1.665, 5.462, 7.287], [1.321, 9.629, 20.701], [0.428, 6.036, 24.581], [3.41, 5.664, 18.291], [2.587, 4.73, 19.99], [8.069, 7.777, 22.572], [5.348, 0.782, 22.767], [1.136, 0.829, 18.659], [8.113, 2.526, 24.527], [3.702, 0.719, 18.838], [0.423, 2.536, 24.586], [2.397, 8.004, 20.573], [3.016, 4.728, 16.441], [10.267, 6.019, 18.839], [5.312, 5.947, 19.023], [0.421, 9.539, 24.587], [6.821, 4.277, 24.154], [7.809, 7.64, 20.48], [7.17, 3.208, 15.663], [6.044, 7.881, 19.407], [3.85, 6.307, 20.802], [6.535, 0.549, 15.381], [8.069, 4.275, 22.569], [8.113, 9.522, 24.533], [5.348, 4.282, 22.764], [1.571, 7.787, 24.158], [0.098, 0.784, 22.77], [8.05, 0.831, 20.456], [2.819, 7.793, 22.571], [4.169, 2.047, 20.898], [0.592, 7.696, 17.699], [8.069, 0.774, 22.574], [5.348, 7.785, 22.766], [7.212, 5.865, 14.664], [2.441, 0.835, 20.439], [0.096, 7.787, 22.772], [4.233, 2.533, 23.053], [6.819, 7.778, 24.157], [9.275, 4.244, 18.976], [8.759, 7.513, 18.748], [1.569, 0.787, 24.161], [8.118, 6.021, 24.527], [9.484, 2.531, 23.056], [4.68, 4.483, 15.088], [5.672, 2.53, 24.581], [2.864, 9.538, 24.532], [4.136, 3.18, 17.259], [9.413, 2.437, 20.845], [7.882, 4.293, 20.424], [9.287, 8.041, 16.756], [7.428, 5.053, 16.575], [1.69, 2.805, 20.288], [3.36, 6.569, 15.705], [4.866, 9.476, 19.083], [2.82, 4.285, 22.568], [2.869, 6.037, 24.522], [2.866, 2.54, 24.53], [9.486, 6.031, 23.055], [6.352, 1.831, 17.633], [3.022, 8.53, 18.719], [9.222, 6.067, 20.834], [9.482, 9.534, 23.059], [6.818, 0.777, 24.158], [1.268, 6.313, 20.208], [5.676, 6.031, 24.578], [4.236, 6.034, 23.05], [3.937, 9.508, 20.966], [0.098, 4.282, 22.77], [6.67, 5.874, 20.682], [8.739, 9.477, 20.886], [1.574, 4.284, 24.156], [4.232, 9.534, 23.057], [5.671, 9.53, 24.585], [2.819, 0.791, 22.575], [9.179, 5.915, 16.857], [5.338, 8.569, 11.149], [5.898, 6.332, 16.917], [0.024, 5.098, 13.528], [8.98, 1.08, 14.485], [0.383, 2.42, 13.378], [8.83, 1.125, 18.575], [5.001, 1.112, 10.576], [2.431, 9.591, 15.884], [1.577, 9.554, 17.573], [5.436, 8.627, 14.869], [5.098, 6.541, 14.858], [7.491, 7.912, 12.486], [6.845, 2.583, 20.53], [9.974, 0.11, 12.261], [3.846, 1.354, 15.171], [8.926, 6.518, 13.276], [6.741, 4.498, 18.504], [8.666, 1.053, 16.483], [1.219, 4.414, 18.3], [8.571, 2.434, 12.162], [5.118, 9.666, 17.162], [10.113, 7.81, 12.229], [6.278, 0.232, 19.768], [0.118, 2.606, 18.917], [5.206, 2.308, 19.094], [3.267, 9.289, 14.076], [5.32, 2.402, 15.3]]}, "structure_after_r2SCAN": {"cell_angstrom": [10.5, 10.5, 30.0], "elements": "O O Si O O Si O O O O Si Si O Si O O Si Si Si O Si O O O Si Si O O O O Si Si O O O O Si O O O O O Si O Si Si O Si O O O O Si O O O O O O O O Si O Si Si Si O O Si O O O O O Hf O O O O O O Hf Hf Hf Hf O Hf Hf O O O O O O O Hf O Hf O O O O O O Hf O Hf Hf O O Hf O Hf O O O O O Hf Hf Hf O O Hf O O O Hf O O O Hf Hf O O Hf O O O O Hf Hf O O O O O O O O O O O Zr O Zr O O O O U O U O O O O O Zr U Zr U", "tags": "1001110011011110011100101001010001101000000101000011000101100111111101012112212121111221111122222121122112221122212211111111222211122122121122221111111111111111111111111111", "positions_angstrom": [[8.874, 3.476, 9.774], [4.109, 6.675, 7.542], [1.584, 4.051, 8.065], [6.556, 10.445, 12.28], [6.497, 3.702, 10.861], [2.585, 3.465, 10.628], [2.352, 7.379, 5.788], [8.678, 5.124, 7.682], [2.531, 1.904, 10.122], [4.073, 3.912, 10.233], [1.629, 8.667, 6.509], [8.072, 3.676, 11.142], [1.447, 9.1, 13.013], [2.118, 8.657, 9.668], [5.353, 2.196, 13.01], [1.655, 8.47, 8.135], [7.398, 9.168, 8.598], [4.248, 7.382, 11.357], [6.741, 9.051, 11.479], [9.347, 7.914, 14.519], [3.836, 0.393, 6.367], [2.869, 3.189, 7.597], [5.102, 5.99, 11.336], [0.127, 3.354, 7.901], [1.063, 3.955, 13.36], [7.943, 5.652, 6.318], [7.91, 9.407, 5.498], [0.769, 9.107, 10.408], [6.96, 10.434, 7.678], [2.943, 7.41, 10.372], [5.672, 6.67, 7.961], [6.789, 10.482, 6.057], [5.194, 10.15, 5.817], [3.111, 9.868, 9.895], [7.486, 9.467, 16.333], [5.534, 3.272, 6.723], [0.275, 9.242, 11.926], [0.074, 8.82, 6.021], [6.182, 8.06, 8.657], [6.534, 6.389, 6.63], [7.602, 4.289, 5.446], [2.514, 9.981, 6.115], [3.943, 3.288, 6.367], [3.875, 7.443, 12.932], [9.007, 8.393, 6.224], [6.018, 9.762, 15.67], [3.984, 0.674, 7.972], [2.973, 6.073, 6.536], [8.116, 2.613, 7.348], [3.692, 1.853, 5.613], [1.73, 4.188, 14.815], [1.627, 4.324, 9.661], [9.042, 3.619, 8.196], [3.614, 4.779, 5.713], [7.008, 1.477, 5.412], [2.184, 3.841, 12.156], [8.846, 6.849, 5.671], [8.337, 5.161, 11.763], [9.702, 2.635, 16.471], [8.65, 8.45, 7.822], [5.913, 5.393, 8.93], [3.654, 0.825, 9.584], [4.12, 4.281, 19.507], [9.604, 1.547, 12.853], [5.157, 0.798, 12.189], [5.41, 4.756, 10.334], [9.917, 10.138, 16.49], [3.965, -0.055, 12.897], [7.038, 2.917, 6.182], [7.674, 9.409, 10.171], [1.665, 5.462, 7.287], [1.01, 9.765, 19.927], [0.042, 6.21, 24.189], [3.014, 5.767, 17.938], [2.173, 4.862, 19.759], [7.683, 7.951, 22.18], [4.962, 0.956, 22.376], [0.789, 1.174, 18.306], [7.727, 2.699, 24.135], [3.284, 0.822, 18.421], [0.037, 2.71, 24.194], [2.113, 8.134, 20.15], [2.993, 5.108, 15.998], [9.953, 6.206, 18.562], [4.921, 6.103, 18.702], [0.035, 9.712, 24.196], [6.435, 4.45, 23.762], [7.427, 7.804, 20.085], [7.076, 3.362, 15.544], [5.669, 8.033, 19.06], [3.524, 6.468, 20.437], [6.407, 0.738, 15.101], [7.683, 4.448, 22.177], [7.727, 9.696, 24.141], [4.962, 4.455, 22.372], [1.185, 7.961, 23.766], [-0.288, 0.958, 22.378], [7.659, 0.977, 20.094], [2.432, 7.967, 22.18], [3.806, 2.179, 20.513], [0.281, 7.938, 17.614], [7.682, 0.947, 22.182], [4.962, 7.959, 22.374], [7.244, 5.942, 14.528], [2.087, 1.023, 20.067], [-0.29, 7.96, 22.38], [3.847, 2.706, 22.661], [6.433, 7.951, 23.765], [8.708, 4.472, 18.399], [8.292, 7.565, 18.322], [1.183, 0.96, 23.77], [7.732, 6.195, 24.135], [9.098, 2.705, 22.664], [4.552, 4.711, 14.656], [5.286, 2.704, 24.189], [2.478, 9.712, 24.14], [3.986, 3.475, 16.876], [9.016, 2.698, 20.457], [7.482, 4.441, 20.047], [9.104, 8.22, 16.484], [7.404, 5.12, 16.563], [1.306, 2.951, 20.069], [3.402, 6.967, 15.345], [4.531, 9.637, 18.68], [2.433, 4.458, 22.176], [2.483, 6.21, 24.13], [2.48, 2.714, 24.138], [9.1, 6.204, 22.663], [5.992, 1.916, 17.348], [2.833, 8.533, 18.319], [8.854, 6.201, 20.442], [9.096, 9.707, 22.667], [6.432, 0.95, 23.767], [0.931, 6.488, 19.981], [5.289, 6.204, 24.186], [3.85, 6.207, 22.658], [3.562, 9.697, 20.582], [-0.288, 4.455, 22.378], [6.299, 6.038, 20.322], [8.409, 9.631, 20.484], [1.188, 4.458, 23.764], [3.846, 9.708, 22.665], [5.285, 9.704, 24.193], [2.433, 0.964, 22.183], [9.154, 6.117, 16.504], [5.26, 8.583, 11.009], [5.774, 6.359, 16.648], [0.006, 5.197, 13.233], [8.936, 1.07, 14.277], [0.337, 2.496, 13.245], [8.517, 1.336, 18.263], [4.922, 1.052, 10.579], [2.157, 9.734, 15.739], [1.314, 9.809, 17.459], [5.476, 8.717, 14.584], [5.222, 6.66, 14.494], [7.284, 7.837, 12.42], [6.464, 2.716, 20.195], [9.997, 0.17, 12.102], [3.683, 1.611, 15.03], [8.854, 6.57, 13.15], [6.263, 4.529, 18.268], [8.465, 1.2, 16.201], [0.734, 4.596, 18.239], [8.5, 2.446, 12.091], [4.901, 9.843, 16.775], [9.858, 7.886, 11.992], [5.936, 0.353, 19.439], [-0.278, 2.821, 18.651], [4.836, 2.52, 18.733], [3.092, 9.113, 14.074], [5.165, 2.611, 15.086]]}, "run_times": ["melt and quench of 2 cells with the learned potential PET-MAD, 64 runs (172 atoms): 4,223 to 6,069 s each on 4 vCPUs (AMD EPYC).", "r²SCAN relaxation, 127 runs (172 atoms): 439 to 5,403 s each on 16 vCPUs (AMD EPYC, Intel Xeon).", "HSE06 single point, 4 runs (172 atoms): 706 to 1,193 s each on 16 vCPUs (AMD EPYC, Intel Xeon)."]}